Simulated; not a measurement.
{"molecule": "MgCl(NCO)", "what": "The cross section and rate for the ionisation of chloro(isocyanato)magnesium by electrons, with its polarisability, in the gas", "formula": "CClMgNO", "ligands": {"NCO": "isocyanato"}, "about": "Each species is calculated as one molecule in vacuum, in its lowest form found. Molecules are chosen to fill series, and some have never been made.", "series": ["The ions of MCl(NCO), in the gas", "The ions of Mg(NCO)X, in the gas", "The ions of MgClX, in the gas", "The ions of MgCl₂₋ₙ(NCO)ₙ, in the gas"], "method": {"structure": "The lowest form found of the neutral, a singlet, from starts that the learned potential OrbMol-v2 proposed. It was relaxed in ωB97X-D3(BJ), in PySCF.", "cross_section": "The binary-encounter-Bethe (BEB) model of Kim and Rudd (Phys. Rev. A 50, 3954), a formula with no fitted constant, on the binding and kinetic energies of Hartree–Fock orbitals from PySCF 2.15.1. Those are in def2-TZVP. The level with the largest share (100%) of the orbital that ωB97X-D3(BJ)'s ion lacks is moved to ωB97M-V's vertical ionisation energy, as is any that lies above that, and the others keep Hartree–Fock's energies, which are often too deep. The rates depend strongly on those levels, so they're rougher than the peak. It's the total over all the ions that a collision gives, but leaves out excitation followed by autoionisation. Orbitals of like energies are listed together. Atoms beyond Ne have that basis uncontracted, and SBKJC core potentials, after Huo and Kim (Chem. Phys. Lett. 319, 576). Ionisation from those cores is left out.", "on_G₀W₀'s_levels": "The same sum, on ωB97X-D3(BJ)'s orbitals in that basis, with their binding energies from PySCF's G₀W₀ (density-fitted, by analytic continuation), and with no level moved. Each estimates a band of the photoelectron spectrum, without spin–orbit coupling, though beyond about 20 eV a real band often breaks up into satellites. Levels that DFT puts deeper than 40 eV only keep DFT's energies, and are marked so. A level's make-up is Löwdin's, in the free atoms' orbitals.", "dipole_and_polarisability": "ωB97M-V without its VV10 term, in PySCF, with all electrons in x2c-TZVPPall and diffuse functions. The polarisability is the electronic part alone, from the dipole in small static fields."}, "checks_against_measurements": ["On 13 measured peak cross sections of main-group molecules (etchants, CO2 and halides of Si, Ga, Ge and Sn), BEB on Hartree–Fock's levels is off by a mean of 1.54 Å² (20.6%), and it misses the limits that were set beforehand (20% in values, 50% in their differences, and 85% of those with the right sign). Its mean signed error is -9.8%, and its largest is 3.71 Å². Its differences between related molecules are 38% off, and 10 of the 11 that are clearly not zero have the right sign. On those 13, BEB on G₀W₀'s levels is off by 22.7%, and misses the limits too. On 7 more (alcohols, oxides of nitrogen and C2H2), which are too few to judge, the two are off by 12.5% and 20.6%, or 16.1% and 19.5% with a rough value for SiMe4.", "The rates, and the cross sections away from the peak, aren't checked.", "On 240 measured photoelectron bands up to 20 eV, of 50 small closed-shell molecules with no metal (matched in order), G₀W₀ is off by a mean of 0.24 eV (1.6%) and at most 1.0 eV, which passes the limit of 3% that was set beforehand. On 58 measured first bands of closed shells, many with heavy atoms, G₀W₀ is off by a mean of 0.15 eV (1.3%) and at most 0.5 eV, which passes the limit of 3% that was set beforehand. Radicals' aren't checked.", "On 16 measured polarisabilities (of hydrides, halides, three metallocenes and OsO4), ωB97M-V is off by a mean of 0.31 Å³ (3.6%), which passes the limit of 6% that was set beforehand, as do its trends. It had no case like this one, so this counts as unchecked."], "vertical_ionisation_energy_eV": {"ωB97M-V": 10.81, "PBE0-D3(BJ)": 10.52, "r²SCAN-D4": 10.23, "B2GP-PLYP-D3(BJ)": 10.94, "CCSD(T)": 10.86}, "Hartree–Fock_orbitals_[binding_eV,kinetic_eV,electrons]": [[11.7, 48.4, 4, "moved to the ionisation energy"], [12.4, 21.7, 4], [13.5, 21.6, 2], [17.0, 46.3, 4], [18.0, 52.6, 2], [19.7, 66.5, 2], [28.7, 14.3, 2], [33.0, 59.6, 2], [39.1, 74.7, 2], [309.5, 435.9, 2], [423.2, 601.8, 2], [560.1, 794.4, 2]], "BEB_cross_section_Å²": {"12 eV": 0.201, "15 eV": 1.33, "20 eV": 3.45, "30 eV": 6.53, "50 eV": 9.09, "70 eV": 9.68, "100 eV": 9.48, "200 eV": 7.59, "500 eV": 4.49, "1000 eV": 2.73}, "its_peak": {"eV": 76, "Å²": 9.7}, "BEB_rate_coefficient_for_Maxwellian_electrons_m³_per_s": {"kT = 2 eV": {"value": 1.8e-16, "with_the_methods'_highest_and_lowest_ionisation_energies": [1.7e-16, 2.3e-16]}, "kT = 3 eV": {"value": 1.7e-15, "with_the_methods'_highest_and_lowest_ionisation_energies": [1.6e-15, 2e-15]}, "kT = 5 eV": {"value": 1.2e-14, "with_the_methods'_highest_and_lowest_ionisation_energies": [1.2e-14, 1.3e-14]}, "kT = 10 eV": {"value": 6.5e-14, "with_the_methods'_highest_and_lowest_ionisation_energies": [6.5e-14, 6.9e-14]}}, "on_G₀W₀'s_levels": {"G₀W₀_levels_[binding_eV,kinetic_eV,electrons,make-up]": [[11.0, 51.7, 4, "58% N 2p, 39% O 2p"], [12.0, 21.8, 4, "98% Cl 3p"], [13.0, 22.0, 2, "92% Cl 3p"], [15.5, 45.6, 4, "41% O 2p, 38% C 2p"], [16.1, 56.2, 2, "43% N 2p, 31% O 2p"], [17.4, 64.3, 2, "38% O 2p, 23% N 2p"], [24.4, 14.4, 2, "95% Cl 3s"], [28.2, 61.2, 2, "46% N 2s, 28% C 2p"], [33.3, 75.9, 2, "56% O 2s"], [282.7, 435.2, 2, "99% C 1s", "DFT's"], [391.8, 601.3, 2, "100% N 1s", "DFT's"], [523.5, 793.7, 2, "100% O 1s", "DFT's"]], "BEB_cross_section_Å²": {"12 eV": 0.165, "15 eV": 1.44, "20 eV": 3.88, "30 eV": 7.21, "50 eV": 9.94, "70 eV": 10.5, "100 eV": 10.3, "200 eV": 8.18, "500 eV": 4.83, "1000 eV": 2.93}, "its_peak": {"eV": 74, "Å²": 10.5}, "BEB_rate_coefficient_for_Maxwellian_electrons_m³_per_s": {"kT = 2 eV": 2e-16, "kT = 3 eV": 1.9e-15, "kT = 5 eV": 1.3e-14, "kT = 10 eV": 7.2e-14}, "agreement": "Its first level, at 10.97 eV, is 1% above ωB97M-V's vertical ionisation energy without its spin–orbit shift. Its peak is 9% above that on Hartree–Fock's levels, and its rate at kT = 3 eV is 10% above theirs."}, "in_ωB97M-V": {"dipole_moment_D": 1.38, "mean_polarisability_Å³": 8.11}, "atoms_in_ωB97X-D3(BJ)_Å": "Mg 0.000 0.000 0.000; Cl 2.056 -0.145 -0.668; O -4.026 0.241 1.292; C -2.910 0.182 0.937; N -1.771 0.123 0.575", "run_times": ["ωB97X-D3(BJ) relaxations of a neutral species, with its vibrations, and its single points in four functionals and with spin–orbit coupling, and its ions at that structure, its Hartree–Fock orbitals and its dipole in small fields, in PySCF (5 atoms): 231 s on 4 vCPUs (AMD EPYC).", "ωB97X-D3(BJ) single points of a neutral and its cation, with the neutral's Hartree–Fock orbitals and G0W0 levels, in PySCF (5 atoms): 44 s on 4 vCPUs (Intel Xeon)."]}